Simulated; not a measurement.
{"formula": "Cs2NaTiF6", "space_group": "C2/m", "property": "refractive index and optical absorption", "method": {"name": "r²SCAN+U by independent particles, moved to HSE06's gap, without excitons, local fields, phonons or spin–orbit coupling", "program": "dft", "known_error": "We have no test on magnets, and in our tests on 54 other crystals with direct gaps over 1.2 eV, it missed the refractive index measured below the gap by 3% on average."}, "notes": ["In a magnet one shift for all transitions is crude, and those within an ion's own shell, which colour many such crystals, are missing.", "The onsets share the error of HSE06's gap. In our tests on 44 magnetic insulators of 3d metals, HSE06 missed the measured gap, mostly an edge of absorption, by 0.7 eV on average, and was usually too wide.", "Coordinates of k are in the reciprocal axes of the conventional cell.", "The remaining notes are on the crystal's structure and ground state.", "In our tests on five chlorides and bromides, the gap in r²SCAN with a U was up to 1.5 eV too narrow. We have tested no fluoride, whose gap may be several eV too narrow.", "r²SCAN+U can choose the wrong magnetic order, or give one to a crystal that really has none.", "A U can give moments to a compound with one d electron that really has none, as it does the metal SrVO₃, and VO₂, whose ions really pair.", "With a U, an order of the d orbitals can distort a crystal far more than it really does."], "caution": "The crystal's structure or ground state is in some doubt; see the notes after the results.", "values": {"refractive_index_at_long_wavelengths": 1.52, "electronic_permittivity": 2.3, "refractive_index_at_589_nm": 1.53, "birefringence_at_long_wavelengths": 0.003, "birefringence_at_589_nm": 0.003, "abbe_number": 76, "onset_of_direct_absorption_at_1_per_μm_eV": 7.85, "onset_above_band_gap_eV": 4.61, "onset_of_direct_absorption_at_10_per_μm_eV": 8.12, "direct_absorption_at_589_nm_per_μm": 0, "efficiency_of_an_ideal_solar_cell_0.5_μm_thick_by_direct_absorption_percent": 0.2}, "structure": {"cell": {"a": 10.856, "b": 6.289, "c": 15.175, "beta": 90.34}, "sites": [["Cs", "4i", 0.0056, 0, 0.7512], ["Cs", "4i", 0.3302, 0, 0.3966], ["Cs", "4i", 0.3333, 0, 0.0889], ["Na", "2a", 0, 0, 0], ["Na", "4i", 0.3371, 0, 0.6437], ["Ti", "2c", 0, 0, 0.5], ["Ti", "4i", 0.3363, 0, 0.8401], ["F", "4i", 0.1549, 0, 0.5738], ["F", "4i", 0.1825, 0, 0.9142], ["F", "4i", 0.4817, 0, 0.7581], ["F", "8j", 0.0729, 0.2283, 0.4274], ["F", "8j", 0.0912, 0.2681, 0.0889], ["F", "8j", 0.2338, 0.2829, 0.2403]], "relaxed_in": "r²SCAN+U (U = 1.4 eV on Ti)", "starting_structure": "a measured one from the Crystallography Open Database"}, "ground_state": {"method": "r²SCAN+U", "program": "dft", "energy_above_hull_meV_per_atom": 0, "magnetic_order": "ferromagnetic", "kind_of_order_is_decided_in_this_method": false}, "notes_on_the_results": {"notes": ["Every transition is moved up by 1.29 eV, which makes the least direct gap 3.24 eV, as in HSE06. That is also its band gap.", "The transition across r²SCAN+U's least direct gap, at the zone-boundary point k = (1, 0, 0), is forbidden or nearly so: its Kane energy 2|p|²/m is under 0.01 eV. No transition at that point up to 3.0 eV higher has a mean Kane energy of 1 eV.", "Direct absorption that is under 1 per μm, but can still matter in a thick piece, begins at the least direct gap of 3.24 eV.", "The polarisations' onsets lie close together: their spread, from where one reaches 1 per μm to where all do, is 0.02 eV.", "Up to 10 eV, the mean ε₂, smoothed by 0.1 eV, has peaks of 1.1 at 8.4 eV and 1.1 at 9.1 eV.", "The remaining notes are on the crystal's structure and ground state.", "The crystal's relaxation began in space group P-3m1 with 30 atoms in the primitive cell, and didn't keep that symmetry.", "The magnetic order is undecided, since the lowest states are too close to rank with confidence."]}, "run_times": {"this_property": ["HSE06 single point with band energies (30 atoms, 24 k-points, bands at 2 k-points, spin-polarised): 74 s on 32 vCPUs (AMD EPYC).", "r²SCAN+U single point with independent-particle optics (30 atoms, 72 k-points, 242 bands, k·p interpolation between the k-points, spin-polarised): 2.1 min on 16 vCPUs (AMD EPYC).", "r²SCAN+U single point with independent-particle optics (30 atoms, 72 k-points, 1 k-point for the optics, 61 empty bands, spin-polarised): 70 s on 16 vCPUs (AMD EPYC).", "Together these used 91 vCPU-minutes."]}}